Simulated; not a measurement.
{"formula": "CaAuGa2", "space_group": "Cmcm", "property": "relaxed structure and formation energy", "method": {"name": "r²SCAN", "program": "our DFT code", "known_error": "On alloys and other crystals with few anions or none in our tests, it missed measured formation enthalpies by 0.05 eV per atom and volumes by 1.5% on average. Its competing phases and elements may have used one too. Put on one zero, their energies agreed within 0.13 meV per atom in nine of ten, but about one magnetic run in fifty ended in another state."}, "notes": ["A learned potential took the relaxation's first steps, and DFT finished it. No distortion of lower symmetry was looked for, except any that an order of spins or orbitals brings, so the crystal may be unstable against one.", "The values with spin–orbit coupling rest on a further run, with no atom moved. All the others leave it out. In our tests on six compounds, our DFT code and VASP differed by 0.01 eV per atom on average in the coupling's effect on the formation energy.", "The hull is built from a list of measured and predicted phases of these elements, in the same method. Most of those were relaxed by a learned potential and then loosely by DFT, which in a few left the potential's cell as it was.", "In our tests the cohesive energies of 22 transition metals missed by 0.4 eV per atom on average, and a compound carries its elements' errors in proportion.", "The states at the Fermi level are averaged over about 0.1 eV.", "The formation energy is relative to fcc Ca, fcc Au and α-Ga.", "Our list of phases has no other structure of this formula, so none was compared."], "values": {"formation_energy_eV_per_atom": -0.634, "energy_above_hull_meV_per_atom": 8, "cohesive_energy_eV_per_atom": 3.43, "band_gap_eV": 0.0, "states_at_fermi_level_per_eV_per_atom": 0.27, "unenhanced_sommerfeld_coefficient_mJ_per_K2_per_mol_of_atoms": 0.64, "density_g_per_cm3": 8.0, "volume_Å3_per_atom": 19.53, "magnetic_order": "none", "formation_energy_with_spin_orbit_eV_per_atom": -0.65, "band_gap_with_spin_orbit_eV": 0.0, "states_at_fermi_level_with_spin_orbit_per_eV_per_atom": 0.28, "dimensions_of_bonding": 3, "is_polar": false, "nearest_neighbours_Å": {"Ga–Ga": 2.62, "Au–Ga": 2.72, "Ca–Au": 3.01}, "neighbours": {"Ca": "3 Au (1 at 3.01 and 2 at 3.11 Å) and 10 Ga (4 at 3.07, 2 at 3.23 and 4 at 3.41 Å)", "Au": "6 Ga at 2.72 Å and 3 Ca (1 at 3.01 and 2 at 3.11 Å)", "Ga": "2 Ga at 2.62 and 2.69 Å, 3 Au at 2.72 Å and 5 Ca (2 at 3.07, 1 at 3.23 and 2 at 3.41 Å)"}, "shortest_distances_of_other_pairs_Å": {"Ca–Ca": 3.84}, "lowest_mixture_of_other_formulas": [{"formula": "CaAuGa3", "space_group": "Cmcm", "share_of_atoms": 0.625, "formation_energy_eV_per_atom": -0.56, "structure_is_by_analogy": true}, {"formula": "CaAuGa", "space_group": "Imm2", "share_of_atoms": 0.375, "formation_energy_eV_per_atom": -0.776, "structure_is_by_analogy": true}], "energy_above_that_mixture_meV_per_atom": 8}, "structure": {"cell": {"a": 4.493, "b": 10.309, "c": 6.745}, "sites": [["Ca", "4c", 0, 0.0888, 0.25], ["Au", "4c", 0, 0.7969, 0.25], ["Ga", "8f", 0, 0.375, 0.0559]], "relaxed_in": "r²SCAN", "before_relaxation": {"source": "a calculated one from the Alexandria database", "space_group": "Cmcm", "cell": {"a": 4.531, "b": 10.431, "c": 6.844}, "sites": [["Ca", "4c", 0, 0.0885, 0.25], ["Au", "4c", 0, 0.7973, 0.25], ["Ga", "8f", 0, 0.3745, 0.0546]]}}, "notes_on_the_results": {"notes": ["The CaAuGa in the mixture lies 7 meV per atom below a measured form, which is in space group Pnma (COD 1510615).", "The relaxed crystal is itself among the listed phases, one built by analogy with a form of CaAuIn₂.", "No moments survive from a start with parallel spins."]}, "run_times": {"relaxation_and_ground_state": ["The learned potential PET-MAD, first guess at the structure, which DFT may not use (8 atoms): 11 s on 4 vCPUs (AMD EPYC).", "Our DFT code, r²SCAN single point, 4 runs (8 atoms): from 7 s (72 k-points, spin-polarised) to 19 s (240 k-points, spin-polarised, light settings) on 4 vCPUs (AMD EPYC), summing to 55 s.", "Our DFT code, r²SCAN relaxation, 2 runs (8 atoms): 10 s (240 k-points, 5 steps) and 14 s (576 k-points, 4 steps) on 16 vCPUs (AMD EPYC).", "Our DFT code, r²SCAN single point with band energies (8 atoms, 300 k-points, bands at 262 k-points): 15 s on 16 vCPUs (AMD EPYC).", "Our DFT code, r²SCAN single point with density of states (8 atoms, 144 k-points, 1,152-point k-mesh for the density of states): 15 s on 16 vCPUs (AMD EPYC).", "Our DFT code, r²SCAN+SOC single point with density of states (8 atoms, 144 k-points, 1,152-point k-mesh for the density of states): 35 s on 16 vCPUs (AMD EPYC).", "Together these used 28 vCPU-minutes."]}}